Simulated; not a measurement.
{"formula": "SrCa5Cd4", "space_group": "P4/mmm", "property": "plasma frequency and Fermi velocity", "method": {"name": "r²SCAN", "program": "The DFT code and BoltzTraP2 26.3.1", "known_error": "In our tests on 28 metals, its plasma frequencies missed the measured ones by 13% in the median and were mostly too high, most of all in the magnets Fe and FeSn, at 1.7 and 2.6 times the measured."}, "notes": ["BoltzTraP2 interpolated the bands from 2925 irreducible k-points. The sums over the Fermi surface are at 300 K, without spin–orbit coupling. The plasma frequency is Drude's, unscreened. All electrons are taken to have one mean free path λ, which isn't calculated. Correlations that make electrons heavier are left out."], "values": {"plasma_frequency_eV": 4.65, "rms_fermi_velocity_1e5_m_per_s": 6.1, "resistivity_times_mean_free_path_1e-16_ohm_m2": 15.4, "lowest_plasma_frequency_eV": 3.99, "highest_plasma_frequency_eV": 4.94, "resistivity_times_mean_free_path_along_best_axis_1e-16_ohm_m2": 14.5, "resistivity_times_mean_free_path_along_worst_axis_1e-16_ohm_m2": 17.7}, "structure": {"cell": {"a": 3.862, "c": 21.396}, "sites": [["Sr", "1a", 0, 0, 0], ["Ca", "1d", 0.5, 0.5, 0.5], ["Ca", "2h", 0.5, 0.5, 0.1489], ["Ca", "2h", 0.5, 0.5, 0.3239], ["Cd", "2g", 0, 0, 0.2345], ["Cd", "2g", 0, 0, 0.4123]], "relaxed_in": "r²SCAN", "starting_structure": "a calculated one from the Alexandria database"}, "ground_state": {"method": "r²SCAN", "program": "dft", "energy_above_hull_meV_per_atom": 14, "magnetic_order": "none"}, "notes_on_the_results": {"notes": ["The plasma frequency is 4.94 eV in the ab plane and 3.99 along c, with a root mean square of 4.65. On their own k-mesh, these sums have 0.71 states per eV and atom at the Fermi level.", "The resistivity times λ is 14.5 × 10⁻¹⁶ Ω m² in the ab plane and 17.7 along c, with a harmonic mean of 15.4."]}, "run_times": {"this_property": ["r²SCAN single point with band energies (10 atoms, 144 k-points, bands at 44 k-points): 42 s on 4 vCPUs (Intel Xeon).", "r²SCAN single point with band energies, 11 runs (10 atoms, 144 k-points): from 16 s (bands at 84 k-points) to 64 s (bands at 1,463 k-points) on 16 vCPUs, summing to 6.5 min.", "BoltzTraP2, band interpolation and Boltzmann transport, 6 runs (10 atoms, 9 bands): from 5 s (44 irreducible k-points) to 66 s (2,925 irreducible k-points) on 4 vCPUs (AMD EPYC), summing to 1.8 min.", "Together these used 1.9 vCPU-hours."]}}